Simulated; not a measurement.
{"formula": "C6H18N2O10Te2V2", "space_group": "P2_1/c", "property": "spin–orbit splittings at the band edges", "method": {"name": "r²SCAN with spin–orbit coupling", "program": "dft", "known_error": "In our tests on 11 semiconductors with no atom heavier than tellurium, r²SCAN's split-off energies were typically 5% under the measured ones (in Carrier and Wei, arXiv:cond-mat/0403409), while its gaps are usually too narrow, and its spin splittings have had only one test against measurement (Sakano et al., arXiv:1205.3005)."}, "notes": ["The bands, and so the gap, were made self-consistent with spin–orbit coupling, with no atom moved.", "The crystal has an inversion, which with time reversal keeps every level twofold, so no band's spins are split.", "Coordinates of k are in the reciprocal axes of the conventional cell.", "The remaining notes are on the crystal's structure and ground state.", "In our tests on oxides, the gap in r²SCAN with a U missed measured ones by 0.5 eV on average, and was about as often too wide as too narrow."], "values": {"r²SCAN_gap_without_the_coupling_eV": 3.21, "r²SCAN_gap_with_the_coupling_eV": 3.2, "valence_top_at": "near k = (0, 0.08, 0)", "conduction_bottom_at": "near k = (0.17, 0.5, 0.17)", "valence_spin_splitting_meV": 0, "valence_spin_splitting_coefficient_α_eV_Å": 0, "conduction_spin_splitting_meV": 0, "conduction_spin_splitting_coefficient_α_eV_Å": 0}, "structure": {"cell": {"a": 10.643, "b": 6.308, "c": 11.423, "beta": 104.9}, "sites": [["N", "4e", 0.1483, 0.1722, 0.006], ["H", "4e", 0.0105, 0.6857, 0.4161], ["H", "4e", 0.0196, 0.0948, 0.412], ["H", "4e", 0.0589, 0.2032, 0.819], ["H", "4e", 0.0949, 0.5359, 0.6251], ["H", "4e", 0.1769, 0.0976, 0.383], ["H", "4e", 0.1734, 0.0715, 0.629], ["H", "4e", 0.2116, 0.0606, 0.9848], ["H", "4e", 0.2674, 0.196, 0.183], ["H", "4e", 0.3113, 0.1356, 0.5741], ["V", "4e", 0.317, 0.7085, 0.3247], ["C", "4e", 0.0444, 0.0644, 0.0499], ["C", "4e", 0.0972, 0.1948, 0.3965], ["C", "4e", 0.2312, 0.1996, 0.6058], ["O", "4e", 0.1634, 0.6491, 0.302], ["O", "4e", 0.3096, 0.6831, 0.6677], ["O", "4e", 0.354, 0.5793, 0.9109], ["O", "4e", 0.3686, 0.5155, 0.4726], ["O", "4e", 0.4615, 0.545, 0.2889], ["Te", "4e", 0.461, 0.6828, 0.6085]], "relaxed_in": "r²SCAN+U+rVV10 (U = 1 eV on V)", "starting_structure": "a measured one from the Crystallography Open Database"}, "ground_state": {"method": "r²SCAN+U+rVV10", "program": "dft", "energy_above_hull_meV_per_atom": 208, "magnetic_order": "none"}, "notes_on_the_results": {"notes": ["Without the coupling, neither edge is a threefold level that lies clear of the other bands, so no split-off energy is given."]}, "run_times": {"this_property": ["r²SCAN single point, 2 runs (80 atoms): 10 s (18 k-points) and 19 s (54 k-points) on 16 vCPUs (AMD EPYC).", "r²SCAN single point with band energies, 2 runs (80 atoms, 18 k-points): 17 s (bands at 20 k-points) and 37 s (bands at 62 k-points) on 16 vCPUs (AMD EPYC).", "r²SCAN+SOC single point with band energies (80 atoms, 18 k-points, with a search for the band edges over many further k-points): 63 s on 16 vCPUs (AMD EPYC).", "Together these used 39 vCPU-minutes."]}}